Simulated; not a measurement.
{"formula": "ZnGe2F6", "space_group": "C2/c", "property": "dielectric response", "method": {"name": "r²SCAN perturbation theory for the field, and r²SCAN+rVV10 finite displacements for the vibrations, at 0 K", "program": "dft", "known_error": "In our tests against measurements, in r²SCAN, electronic permittivities of main-group and closed-shell compounds were typically 4% too high (65 crystals), and static ones under 20 were 4% off (85, mostly measured at room temperature)."}, "notes": ["The indices and the reflectance, at normal incidence, hold well below the gap and above the vibrations, and the polarisability is by Clausius and Mossotti's relation. A single permittivity is a mean over directions, and the single index and the reflectance follow from the mean electronic permittivity. The principal indices are listed lowest first, and the birefringence is their spread.", "Tensors have x along a and y in the plane of a and b, and a Born tensor is that of the atom at its site's listed position, with a row for each direction of the field. An element's sites are numbered in the structure's order.", "The listed frequencies are harmonic, at Γ and transverse, with each degenerate set given once. Stability away from Γ wasn't calculated.", "The remaining notes are on the crystal's structure and ground state.", "The gap of a halide in r²SCAN+rVV10 is typically 25 to 35% too narrow, by our tests."], "caution": "The crystal's structure or ground state is in some doubt; see the notes after the results.", "values": {"static_permittivity": 6.07, "electronic_permittivity": 2.39, "ionic_permittivity": 3.68, "refractive_index": 1.55, "principal_refractive_indices": [1.52, 1.549, 1.573], "birefringence": 0.052, "reflectance_below_the_gap": 0.046, "electronic_polarisability_Å3_per_formula_unit": 11.5, "static_permittivity_tensor": [[6.17, 0, 0.54], [0, 4.11, 0], [0.54, 0, 7.93]], "electronic_permittivity_tensor": [[2.41, 0, 0.03], [0, 2.31, 0], [0.03, 0, 2.46]], "born_charges_e": [{"site": "Zn", "mean": 2.17, "tensor": [[2.3, 0, 0.12], [0, 1.86, 0], [0.24, 0, 2.36]]}, {"site": "Ge", "mean": 2.29, "tensor": [[2.06, -0.04, 0.14], [0.1, 2.2, -0.24], [0.12, -0.09, 2.61]]}, {"site": "F1", "mean": -1.2, "tensor": [[-1.74, -0.73, -0.33], [-0.47, -0.8, -0.07], [-0.12, -0.05, -1.04]]}, {"site": "F2", "mean": -1.1, "tensor": [[-0.66, -0.17, -0.09], [-0.18, -0.82, 0.31], [-0.26, -0.05, -1.83]]}, {"site": "F3", "mean": -1.08, "tensor": [[-0.81, 0.75, 0.23], [0.47, -1.5, -0.44], [0.14, -0.37, -0.92]]}], "infrared_active_frequencies_cm-1": [50, 60, 86, 87, 111, 113, 119, 145, 184, 185, 203, 234, 254, 264, 278, 299, 326, 358, 384, 388, 419, 474, 537, 582], "permittivity_that_each_adds": [0.0, 0.29, 0.24, 0.09, 0.76, 0.13, 0.06, 0.02, 0.34, 0.0, 0.16, 0.01, 0.33, 0.04, 0.0, 0.04, 0.41, 0.14, 0.06, 0.34, 0.06, 0.0, 0.05, 0.11], "other_optical_frequencies_cm-1": [33, 63, 63, 86, 97, 99, 122, 139, 144, 163, 167, 187, 226, 227, 259, 270, 273, 295, 302, 354, 368, 377, 441, 454, 489, 540, 569], "highest_polar_longitudinal_frequency_cm-1": 630}, "structure": {"cell": {"a": 10.577, "b": 12.151, "c": 5.927, "beta": 126.97}, "sites": [["Zn", "4e", 0, 0.054, 0.25], ["Ge", "8f", 0.1818, 0.3806, 0.1847], ["F", "8f", 0.1039, 0.0698, 0.6863], ["F", "8f", 0.1856, 0.1489, 0.4117], ["F", "8f", 0.1494, 0.5157, 0.2664]], "relaxed_in": "r²SCAN+rVV10", "starting_structure": "a calculated one from the Alexandria database"}, "ground_state": {"method": "r²SCAN+rVV10", "program": "dft", "energy_above_hull_meV_per_atom": 120, "magnetic_order": "none"}, "notes_on_the_results": {"notes": ["Of the 3.68 that the ions add to the mean permittivity, 0.76 comes from the vibration at 111 cm⁻¹ (kinetic energy 85% F and 11% Zn), 0.41 from that at 326 cm⁻¹ (81% F and 13% Ge) and 0.34 from that at 184 cm⁻¹ (88% F and 11% Ge). The lowest vibration that adds 0.1 or more is at 60 cm⁻¹ (50% F and 50% Ge), and adds 0.29. The polar vibrations' mean frequency, weighted by what each adds and taken over inverse squares, is 126 cm⁻¹.", "The lowest optical vibration's kinetic energy is 58% Ge and 39% F, and the highest one's 79% F and 21% Ge.", "The structure's symmetry forbids piezoelectricity.", "The remaining notes are on the crystal's structure and ground state.", "The crystal's relaxation moved far from the starting structure."]}, "run_times": {"this_property": ["r²SCAN+rVV10 finite-difference Γ-point phonons with their ground state (18 atoms, 36 k-points): 2.8 min on 16 vCPUs (Intel Xeon).", "r²SCAN DFPT permittivity and Born charges with their ground state (18 atoms, 36 k-points, further k-points of its own for the field's response): 22 s on 16 vCPUs (Intel Xeon).", "Together these used 50 vCPU-minutes."]}}